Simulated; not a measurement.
{"formula": "La2Ag", "space_group": "I4/mcm", "property": "orbital make-up of the electronic states", "method": {"name": "r²SCAN, with Löwdin's projections of the states", "program": "our DFT code", "known_error": "In our tests on 61 crystals, our DFT code and VASP agreed within 0.05 eV on a centre and 1 point on a share nine times in ten, but another choice of orbitals often changes a share by 10 to 60% of itself, and typically moves a centre by 0.1 eV, or by 0.3 for an early metal's d and 0.7 for a metal's p."}, "notes": ["Our DFT code projects the states on free atoms' orbitals, made orthogonal by Löwdin's method, and our own script averages over energy, so counts and shares are approximate.", "A shell's centre is the mean energy of the middle 80% of its filled states, over all its element's atoms, and its marks are the means around their 10% and 90% points. Its count includes its share of the bonds, so a formally empty shell has one too.", "Energies are from the Fermi level, and states are counted down to −12 eV, or −17 for La 5d. A shell may have gaps between its marks, so its centre is a mean and needn't be a level. Weight in a distant band can pull a mark far out, and the centre too.", "Densities of states are of both spins, and are converged to about 5%, except beside narrow peaks and in dips. Those at the Fermi level are averaged over about 0.1 eV, so beside a steep edge they take in its tail.", "The rest of the states lies in shells that aren't named, such as most elements' outer s, or in no orbital, as between the atoms. Most metals' empty p shells aren't projected on, so their neighbours' counts and shares take in part of that weight.", "The d shell of La is wide enough to take in part of the neighbours' states, so its weight in the filled states and at the Fermi level can be too high.", "The f shell of La is empty in the free atom, so its count is mixed in from other states, and its weight in the filled states and at the Fermi level depends much on the projection."], "caution": "The crystal's structure or ground state is in some doubt; see the notes after the results.", "values": {"filled_shells": {"La 5d": {"electrons_per_atom": 2.3, "centre_eV": -0.94, "lower_mark_eV": -3.6, "upper_mark_eV": -0.2}, "La 4f": {"electrons_per_atom": 0.1, "centre_eV": -0.83, "lower_mark_eV": -4.4, "upper_mark_eV": -0.1}, "Ag 4d": {"electrons_per_atom": 9.7, "centre_eV": -5.19, "lower_mark_eV": -5.6, "upper_mark_eV": -4.7}}, "states_at_the_fermi_level_per_eV_per_atom": 1.17, "mean_states_per_eV_per_atom_in_ranges_from_the_fermi_level": {"−1.5 to 0 eV": 1.04, "−0.3 to 0 eV": 1.38, "0 to 0.3 eV": 1.34, "0 to 1.5 eV": 1.37}, "shares_at_the_fermi_level_percent": {"La 5d": 78, "La 4f": 7, "Ag 4d": 1, "the rest": 14}, "states_at_the_fermi_level_per_eV_per_atom_of_its_element": {"La 5d": 1.37, "La 4f": 0.12, "Ag 4d": 0.044}}, "structure": {"cell": {"a": 7.789, "c": 6.071}, "sites": [["La", "8h", 0.1569, 0.6569, 0], ["Ag", "4a", 0, 0, 0.25]], "relaxed_in": "r²SCAN", "starting_structure": "a calculated one from the Alexandria database"}, "ground_state": {"method": "r²SCAN", "program": "our DFT code", "energy_above_hull_meV_per_atom": 33, "magnetic_order": "none"}, "notes_on_the_results": {"notes": ["Within 1.5 eV of the Fermi level the density of states, per eV and atom and averaged over about 0.1 eV, is highest (1.71) at +0.65 eV. Within 1.5 eV of the Fermi level it is lowest (0.62) at −1.20 eV.", "The remaining notes are on the crystal's structure and ground state.", "The crystal lies 33 meV per atom above another structure of this formula, one built by analogy with a form of La₂Au, in space group Pnma."]}, "run_times": {"this_property": ["Our DFT code, r²SCAN single point with density of states (6 atoms, 8×8×8 k-mesh, 14×14×14 k-mesh for the density of states): 25 s on 16 vCPUs (Intel Xeon)."]}}